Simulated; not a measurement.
{"formula": "Nb2VW", "space_group": "P4/mmm", "property": "Bader charges", "method": {"name": "r²SCAN, with Bader's analysis of the density", "program": "our DFT code", "known_error": "In our tests on over 100 crystals, our DFT code's and VASP's mean charges of an element differed by 0.01 e in the median, and by about 0.3 e at most, in perchlorates, where our DFT code's match a calculation with all the electrons."}, "notes": ["A Bader charge is not an oxidation state: in a salt it's usually smaller, and in an alloy it also counts how the atoms share the space.", "Our own script averages the atoms' charges, and gives any maximum of the density on a bond between two like atoms of a non-metal or metalloid to those atoms.", "Electrons between the atoms, as in an electride, count as an atom's unless the density has a maximum there.", "The values leave out spin–orbit coupling.", "The remaining notes are on the crystal's structure and ground state.", "r²SCAN can give a metal moments that are too large, or that the real one lacks, and can choose the wrong order."], "values": {"mean_charges_e": {"Nb": 0.36, "V": 0.34, "W": -1.06}, "mean_basin_volumes_Å3": {"Nb": 16.2, "V": 13.1, "W": 20.8}}, "structure": {"cell": {"a": 4.542, "c": 3.21}, "sites": [["Nb", "2e", 0, 0.5, 0.5], ["V", "1a", 0, 0, 0], ["W", "1c", 0.5, 0.5, 0]], "relaxed_in": "r²SCAN", "starting_structure": "a calculated one from the Alexandria database"}, "ground_state": {"method": "r²SCAN", "program": "our DFT code", "energy_above_hull_meV_per_atom": 58, "magnetic_order": "antiferromagnetic"}, "run_times": {"this_property": ["Our DFT code, r²SCAN single point with Bader charges (16 atoms, 864 k-points, spin-polarised): 2.8 min on 16 vCPUs (Intel Xeon)."]}}